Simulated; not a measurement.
{"formula": "Na2BaBiH", "space_group": "P4/mmm", "property": "relaxed structure and formation energy", "method": {"name": "r²SCAN+rVV10", "program": "dft"}, "notes": ["A learned potential took the relaxation's first steps, and DFT finished it. No distortion of lower symmetry was looked for, except any that an order of spins or orbitals brings, so the crystal may be unstable against one.", "The hull is built from a list of measured and predicted phases of these elements, in the same method. Most of those were relaxed by a learned potential and then loosely by DFT, which in a few left the potential's cell as it was.", "Without spin–orbit coupling, which lowers free atoms of Tl, Pb, Bi and Po, the cohesive energy is too high.", "The formation energy leaves out zero-point energy, which matters with so much hydrogen.", "The formation energy is relative to bcc Na, bcc Ba, rhombohedral Bi and H₂ molecules.", "Our list of phases has no other structure of this formula, so none was compared.", "Without spin–orbit coupling, the gap in r²SCAN+rVV10 of a compound of Pb, Bi or Po can be far wider than the real one, as it is in PbTe and Bi₂Te₃."], "caution": "Some of these results are doubtful; see the notes after them.", "structure": {"cell": {"a": 5.025, "c": 5.396}, "sites": [["Na", "2e", 0, 0.5, 0.5], ["Ba", "1a", 0, 0, 0], ["Bi", "1c", 0.5, 0.5, 0], ["H", "1b", 0, 0, 0.5]], "relaxed_in": "r²SCAN+rVV10", "before_relaxation": {"source": "a calculated one from the Alexandria database", "space_group": "P4/mmm", "cell": {"a": 5.074, "c": 5.468}, "sites": [["Na", "2e", 0, 0.5, 0.5], ["Ba", "1a", 0, 0, 0], ["Bi", "1c", 0.5, 0.5, 0], ["H", "1b", 0, 0, 0.5]]}}, "values": {"formation_energy_eV_per_atom": -0.635, "energy_above_hull_meV_per_atom": 67, "cohesive_energy_eV_per_atom": 2.51, "band_gap_eV": 0.07, "gap_is_direct": false, "least_direct_gap_eV": 1.0, "density_g_per_cm3": 4.79, "volume_Å3_per_atom": 27.25, "magnetic_order": "none", "formation_energy_with_spin_orbit_eV_per_atom": -0.627, "band_gap_with_spin_orbit_eV": 0.0, "states_at_fermi_level_with_spin_orbit_per_eV_per_atom": null, "dimensions_of_bonding": 3, "is_polar": false, "nearest_neighbours_Å": {"Na–H": 2.51, "Ba–H": 2.7, "Ba–Bi": 3.55}, "neighbours": {"Na": "2 H at 2.51 Å (180° apart), 4 Na at 3.55 Å, 4 Ba at 3.69 Å and 4 Bi at 3.69 Å", "Ba": "2 H at 2.70 Å (180° apart) and 4 Bi at 3.55 Å", "Bi": "4 Ba at 3.55 Å and 8 Na at 3.69 Å [cuboctahedron]", "H": "4 Na at 2.51 Å and 2 Ba at 2.70 Å [HNa₄Ba₂ octahedron]"}, "lowest_mixture_of_other_formulas": [{"formula": "NaBaBi", "space_group": "P-62m", "share_of_atoms": 0.6, "formation_energy_eV_per_atom": -0.97, "structure_is_from": "the Materials Project"}, {"formula": "NaH", "space_group": "Fm-3m", "share_of_atoms": 0.4, "formation_energy_eV_per_atom": -0.3, "structure_is_from": "the Materials Project"}], "energy_above_that_mixture_meV_per_atom": 67}, "notes_on_the_results": {"notes": ["The values with spin–orbit coupling rest on a further run, with no atom moved. All the others leave it out. Its states at the Fermi level have no value with spin–orbit coupling, since the mesh of k-points doesn't resolve so few.", "With a gap as narrow as this crystal's, r²SCAN+rVV10 can put the wrong valley lowest, as it does in Ge.", "No moments survive from a start with parallel spins.", "The band gap is indirect, from Z to A. The least direct gap lies at Γ.", "With spin–orbit coupling it has no gap, as the valence and conduction bands overlap by at least 0.48 eV."], "on_the_method": {"known_error": "On compounds with a large volume per atom in our tests, it missed measured formation enthalpies by 0.06 eV per atom and volumes by 1.7% on average. Its competing phases and elements may have used any of our builds. Put on one zero, their energies agreed within 0.13 meV per atom in nine of ten, but about one magnetic run in fifty ended in another state."}}, "run_times": {"relaxation_and_ground_state": ["The learned potential PET-MAD, first guess at the structure, which DFT may not use (5 atoms): 35 s on 4 vCPUs (AMD EPYC).", "r²SCAN+rVV10 single point, 5 runs (5 atoms): from 7 s (250 k-points, light settings) to 12 s (5×5×5 k-mesh, spin-polarised) on 4 vCPUs (Intel Xeon), summing to 47 s.", "r²SCAN+rVV10 relaxation, 2 runs (5 atoms): 9 s (288 k-points, 2 steps) and 14 s (128 k-points, 5 steps) on 4 vCPUs (Intel Xeon).", "r²SCAN+rVV10 single point with band energies, 2 runs (5 atoms, 320 k-points): 9 s (bands at 28 k-points) and 13 s (bands at 165 k-points) on 4 vCPUs (Intel Xeon).", "r²SCAN+rVV10+SOC single point with band energies (5 atoms, 192 k-points, bands at 12 k-points): 8 s on 16 vCPUs (Intel Xeon).", "r²SCAN+rVV10+SOC single point with density of states (5 atoms, 128 k-points, 1,024-point k-mesh for the density of states): 13 s on 16 vCPUs (Intel Xeon).", "Together these used 14 vCPU-minutes."]}}